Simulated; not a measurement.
{"material": "amorphous Sn₇₄Hf₂₆ oxide", "family": "amorphous oxide semiconductors", "design": {"base": "Sn", "second": "Hf", "second_percent": 26, "third": null, "third_percent": 0, "fourth": null, "fourth_percent": 0}, "nominal_atomic_percent": {"Hf": 8.67, "O": 66.67, "Sn": 24.67}, "method": "One cell of this glass, which learned potentials quenched from the melt and DFT then relaxed. One cell's values scatter about the glass's. Springs kept the hot anions from pairing. So fast a quench leaves more disorder than a real glass has, and the composition may really crystallise or unmix. VASP then calculated the cells in r²SCAN+rVV10 at one k-point, without spin. A cell counts as relaxed if no force is over 0.15 eV/Å. A learned potential proposes how the ions follow a strain or a field, and directions in which it slides are pinned. That can leave one cell's modulus a fifth too high. The moduli are Voigt's averages, an upper bound. Neighbours are counted within 1.32 times the cation's usual distance to its three nearest anions, and their means are over the cations. The mean bond length averages each kind of bond's median. The formation energy is from the elements' crystals and molecules, whose runs had their own cutoff and k-meshes, with no correction. The electrons' responses are plain r²SCAN's. ε∞ is from our DFT code, by perturbation theory on a 3×3×3 mesh, with the cells as VASP had relaxed them. The ions' part of κ is VASP's, with Born charges from a finite field at one k-point. The spectrum is VASP's, of independent electrons on a 3×3×3 mesh, with the empty bands raised by HSE06's shift. Tauc's line is fitted where α is 30,000 to 200,000 per cm, and no gap is given where it ends well below the cells' lowest transitions. The index is at 633 nm, from our DFT code's ε∞, with that spectrum's dispersion.", "check_against_measurements": {"summary": "Against measurements on dense films and bulk glasses of oxides and oxynitrides, this method's mean error, and its root-mean-square error in a change, were: density 1% low and 5% (45 cases); Young's modulus 18% low and 21% (29 cases); index 1% high and 3% (34 cases); dielectric constant κ 3% low and 37% (76 cases); Tauc gap 13% low and 23% (31 cases, and 1 with no value). Over amorphous materials of all sorts, they were 1% high and 2% for 50 bond lengths, and 1% high and 13% for 53 coordination numbers. No formation energy or thermal conductivity was compared. Those cases had ε∞ from VASP's finite field at one k-point, so the index and κ with our DFT code's ε∞ haven't been compared with measurements.", "properties": {"density": {"bar": "met", "least_change_taken_as_resolved": "12%"}, "Young's modulus": {"bar": "missed, with an error in a change of 21% (23% among films), against a bar of 11% and 64% for predicting no change", "least_change_taken_as_resolved": "26%"}, "refractive index": {"bar": "missed, with an error in a change of 4.1% among films, against a bar of 3.5% and 19% for predicting no change", "least_change_taken_as_resolved": "7%"}, "dielectric constant κ": {"bar": "missed, with an error in a change of 37% (45% among films), against a bar of 15% and 90% for predicting no change", "least_change_taken_as_resolved": "57%"}, "mean bond length": {"bar": "missed, with an error in a change of 2.7% among films, against a bar of 2% and 22% for predicting no change", "least_change_taken_as_resolved": "4%"}, "mean coordination number": {"bar": "missed, with an error in a change of 13% (15% among films), against a bar of 10% and 69% for predicting no change", "least_change_taken_as_resolved": "17%"}}}, "atoms_in_the_cell": {"Hf": 9, "O": 68, "Sn": 25}, "density_g_per_cm3": 7.332, "youngs_modulus_gpa": 119.004, "mean_coordination": 6.118, "mean_bond_length_angstrom": 2.088, "formation_energy_ev_per_atom": -2.24, "static_dielectric_constant": 17.361, "refractive_index": 2.118, "tauc_gap_ev": 3.002, "bulk_modulus_gpa": 98.458, "shear_modulus_gpa": 45.822, "electronic_dielectric_constant": 4.314, "hse06_gap_between_levels_at_gamma_ev": 2.769, "failures": [], "structure_from_the_learned_potential": {"cubic_cell_side_angstrom": 10.883, "positions_angstrom": {"Hf": [[2.536, 10.795, 3.401], [0.538, 8.754, 1.713], [6.08, 3.047, 3.395], [5.294, 10.717, 8.339], [8.484, 5.402, 5.232], [8.34, 3.187, 0.54], [10.488, 2.539, 5.48], [5.462, 4.772, 10.568], [7.918, 0.785, 6.692]], "O": [[0.511, 5.332, 7.219], [1.8, 8.504, 0.274], [8.829, 1.263, 4.92], [6.317, 4.389, 1.626], [2.364, 3.987, 8.806], [7.865, 2.629, 2.496], [5.092, 3.726, 8.87], [1.573, 1.836, 10.268], [4.287, 9.677, 4.144], [8.987, 6.174, 8.804], [7.393, 2.439, 7.746], [4.707, 6.75, 3.141], [4.201, 4.043, 3.58], [10.017, 0.111, 10.015], [7.979, 8.514, 9.814], [7.428, 4.25, 9.996], [4.066, 4.443, 6.371], [0.226, 1.652, 3.626], [2.743, 1.682, 2.232], [4.763, 7.333, 5.971], [1.306, 3.727, 5.026], [10.484, 5.988, 4.571], [5.484, 1.346, 2.733], [3.51, 5.145, 0.141], [3.103, 1.421, 4.761], [8.679, 7.034, 6.226], [8.362, 6.607, 3.294], [1.29, 10.814, 8.072], [4.587, 2.852, 0.358], [0.968, 10.726, 1.927], [0.448, 6.415, 10.157], [8.91, 9.809, 6.705], [9.513, 3.823, 3.991], [6.36, 8.614, 7.416], [1.308, 10.571, 5.357], [6.469, 5.187, 4.314], [7.223, 1.546, 0.146], [5.477, 6.515, 9.302], [6.058, 0.173, 6.363], [1.195, 3.772, 2.145], [10.308, 8.526, 8.39], [6.251, 2.615, 5.287], [0.929, 8.072, 6.353], [9.434, 4.974, 1.097], [4.086, 1.641, 7.615], [1.27, 2.313, 7.037], [8.669, 10.459, 2.037], [4.734, 9.04, 9.342], [9.686, 3.044, 9.502], [9.535, 8.112, 1.15], [7.294, 10.883, 8.64], [3.82, 10.374, 1.705], [4.336, 0.722, 9.914], [9.93, 2.021, 1.16], [9.407, 3.934, 6.47], [2.438, 6.082, 5.004], [7.311, 9.251, 4.564], [0.856, 6.679, 2.338], [7.076, 4.953, 6.952], [2.647, 7.067, 8.645], [6.501, 8.289, 2.131], [10.411, 8.772, 3.677], [4.344, 7.588, 0.696], [7.113, 6.475, 0.427], [6.33, 10.087, 0.288], [3.927, 9.797, 6.971], [9.959, 1.226, 7.136], [2.167, 8.694, 3.177]], "Sn": [[2.503, 6.75, 10.735], [2.501, 3.094, 3.614], [6.596, 6.218, 2.456], [8.321, 8.126, 7.794], [0.982, 1.804, 1.301], [9.22, 1.243, 2.969], [8.445, 8.672, 3.068], [2.619, 0.64, 6.61], [5.62, 9.265, 5.547], [1.014, 7.381, 4.438], [10.602, 5.043, 2.778], [0.629, 6.972, 8.18], [8.152, 10.681, 10.496], [2.078, 4.248, 6.879], [0.021, 9.83, 6.805], [4.375, 5.717, 4.801], [0.073, 1.516, 8.885], [6.067, 8.124, 10.628], [4.472, 7.627, 7.939], [9.237, 6.618, 10.752], [5.732, 3.407, 7.011], [5.201, 0.889, 0.858], [3.485, 2.565, 9.545], [4.37, 8.605, 2.422], [8.489, 4.171, 8.261]]}}, "structure_relaxed_by_dft": {"cubic_cell_side_angstrom": 10.864, "positions_angstrom": {"Hf": [[2.527, 10.781, 3.402], [0.521, 8.749, 1.713], [6.104, 3.019, 3.408], [5.273, 10.693, 8.335], [8.477, 5.39, 5.224], [8.327, 3.182, 0.552], [10.492, 2.535, 5.47], [5.461, 4.778, 10.55], [7.871, 0.821, 6.634]], "O": [[0.484, 5.322, 7.222], [1.757, 8.475, 0.252], [8.882, 1.229, 4.899], [6.342, 4.35, 1.626], [2.375, 4.008, 8.773], [7.869, 2.588, 2.508], [5.094, 3.73, 8.855], [1.579, 1.857, 10.236], [4.257, 9.647, 4.148], [8.944, 6.177, 8.781], [7.389, 2.437, 7.765], [4.685, 6.713, 3.13], [4.215, 4.019, 3.579], [9.994, 0.111, 9.99], [7.957, 8.495, 9.805], [7.426, 4.252, 9.985], [4.074, 4.392, 6.336], [0.273, 1.654, 3.611], [2.762, 1.671, 2.211], [4.788, 7.3, 5.961], [1.312, 3.735, 4.993], [10.482, 5.979, 4.574], [5.474, 1.328, 2.75], [3.5, 5.127, 0.146], [3.1, 1.423, 4.75], [8.664, 7.04, 6.209], [8.341, 6.59, 3.306], [1.284, 10.798, 8.054], [4.594, 2.862, 0.365], [0.971, 10.714, 1.906], [0.411, 6.369, 10.127], [8.866, 9.808, 6.668], [9.502, 3.818, 3.979], [6.327, 8.619, 7.418], [1.304, 10.561, 5.333], [6.466, 5.146, 4.308], [7.203, 1.547, 0.153], [5.456, 6.506, 9.266], [6.01, 0.175, 6.359], [1.209, 3.77, 2.124], [10.276, 8.541, 8.377], [6.364, 2.558, 5.306], [0.925, 8.08, 6.35], [9.395, 4.973, 1.108], [4.082, 1.638, 7.599], [1.262, 2.321, 7.006], [8.692, 10.422, 2.004], [4.693, 9.025, 9.338], [9.678, 3.044, 9.504], [9.507, 8.072, 1.161], [7.274, 0.009, 8.614], [3.817, 10.348, 1.704], [4.326, 0.735, 9.897], [9.927, 2.024, 1.156], [9.394, 3.913, 6.459], [2.447, 6.082, 5.068], [7.283, 9.301, 4.542], [0.882, 6.656, 2.326], [7.072, 4.947, 6.921], [2.62, 7.055, 8.632], [6.486, 8.265, 2.15], [10.388, 8.756, 3.676], [4.314, 7.573, 0.696], [7.058, 6.452, 0.424], [6.307, 10.065, 0.299], [3.898, 9.755, 6.964], [9.929, 1.22, 7.127], [2.149, 8.683, 3.167]], "Sn": [[2.453, 6.709, 10.732], [2.511, 3.081, 3.592], [6.583, 6.188, 2.454], [8.292, 8.137, 7.774], [1.001, 1.812, 1.284], [9.249, 1.217, 2.951], [8.421, 8.657, 3.068], [2.618, 0.635, 6.601], [5.6, 9.25, 5.541], [1.02, 7.376, 4.443], [10.595, 5.038, 2.773], [0.605, 6.976, 8.161], [8.125, 10.664, 10.468], [2.071, 4.27, 6.85], [10.861, 9.84, 6.78], [4.377, 5.696, 4.8], [0.069, 1.516, 8.871], [6.033, 8.111, 10.603], [4.433, 7.629, 7.922], [9.2, 6.6, 10.727], [5.741, 3.393, 7.001], [5.182, 0.892, 0.867], [3.492, 2.587, 9.53], [4.363, 8.579, 2.422], [8.483, 4.17, 8.252]]}}, "run_times": ["r²SCAN response to a field in our DFT code, 4 runs (99 to 102 atoms): 31 to 38 s each on one H100."]}